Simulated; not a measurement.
{"formula": "CdSnP2", "space_group": "I-42d", "property": "point defect", "of": {"defect": "Sb on Sn's site"}, "method": {"name": "r²SCAN+rVV10 supercell at one k-point, searched from several starting structures in PBEsol, corrected for its size, and set against HSE06's band edges", "program": "VASP 6.6.1, with our DFT code for the band edges and the permittivity, and pydefect 0.10.1 for the correction", "known_error": "Twenty donors' levels were 0.15 eV from measured ones on average, but the seven deeper than 0.1 eV were 0.4 off and the worst 1.4; formation energies were 0.5 eV off for Schottky and Frenkel pairs, nearly all in halides, and a like calculation of neutral oxygen vacancies was 0.8 eV off."}, "notes": ["Charges from +1 to −1 were calculated, in a supercell of 48 atoms whose images lie 11.0 Å apart. There, at one mean-value k-point, away from Γ, VASP relaxed nine defect structures with PBEsol, and then, with r²SCAN+rVV10, the best at each charge that the defect held. A relaxation stops, often at its first step in the second functional, once it is predicted to gain under 4 meV more in the first or 8 meV in the second, and that gain is counted. One that runs out of steps may have up to 50 meV left. The size correction (after Kumagai and Oba) uses a static permittivity of 13.2 to 13.4 by axis.", "Only the nearest neighbours are listed, so longer bonds may be left out."], "caution": "Some of these results are doubtful; see the notes after them.", "values": {"host_band_gap_eV": 1.2, "stable_charges": [1, 0], "transition_levels": [{"charges": "+1/0", "above_valence_band_eV": 1.18, "below_conduction_band_eV": 0.02}], "formation_energy_with_fermi_level_at_valence_band_top_eV": {"+1": 0.27, "0": 1.46, "-1": 2.94}, "formation_energy_with_fermi_level_in_mid_gap_eV": 0.87, "growth_for_these_energies": {"favours_the_defect": "most", "chemical_potentials_from_elements_at_0_K_eV": {"Sb": 0.0, "Sn": -0.12}, "in_equilibrium_with": ["elemental Sb", "solid CdP₂ from the Materials Project"]}, "unpaired_electrons": {"+1": 0, "0": 1}}, "structure": {"cell": {"a": 5.91, "c": 11.553}, "sites": [["Cd", "4a", 0, 0, 0], ["Sn", "4b", 0, 0, 0.5], ["P", "8d", 0.2571, 0.25, 0.125]], "relaxed_in": "r²SCAN+rVV10", "starting_structure": "a calculated one from the Materials Project"}, "ground_state": {"method": "r²SCAN+rVV10", "program": "our DFT code", "energy_above_hull_meV_per_atom": 0, "magnetic_order": "none"}, "notes_on_the_results": {"notes": ["Aligned by the mean electrostatic potential, HSE06's valence-band top lies 0.24 eV below r²SCAN+rVV10's, and its conduction-band bottom 0.15 eV above r²SCAN+rVV10's, whose gap is 0.81 eV with the supercell's settings. These values leave out spin–orbit coupling, which hardly changes the ground state's gap. Unless it is said below, a deep level stays put while those edges move, so its depth changes by that edge's shift.", "No negative state was found to be stable in the gap (though the crossing (0/−1) lies only 0.28 eV inside the conduction band).", "At a charge of +1, it has 4 P at 2.51 Å, where Sn had 4 P at 2.52 Å. At a charge of 0, with one unpaired electron and 79% of the atoms' spin on four P and one Sb, it has 4 P at 2.58 Å, where Sn had 4 P at 2.52 Å.", "These further numbers aren't settled. At a charge of 0 the search for a trapped electron found one that is bound by 0.06 eV, but only 21% of it lies on its leading atom. The distortion that traps the electron costs 0.23 eV, so that its light would peak at 0.90 eV.", "The remaining notes are on the crystal's structure and ground state.", "At its size, the gap in r²SCAN+rVV10 is typically 20 to 40% too narrow, by our tests, and can be under half the real one."]}, "run_times": {"this_property": ["Our DFT code, r²SCAN single point, 2 runs (8 atoms): 8 s (75 k-points) and 13 s (200 k-points) on 4 vCPUs (AMD EPYC).", "Our DFT code, r²SCAN single point with band energies, 3 runs (8 atoms): from 8 s (5×5×5 k-mesh, bands at 4 k-points) to 20 s (147 k-points, bands at 70 k-points) on 4 vCPUs (AMD EPYC), summing to 37 s.", "Our DFT code, HSE06 single point (8 atoms, 75 k-points): 27 s on 16 vCPUs (AMD EPYC).", "Our DFT code, r²SCAN DFPT Γ-point phonons, permittivity and Born charges with their ground state (8 atoms, 147 k-points, 147-point k-mesh for the density and further k-points of its own for the field's response): 46 s on 16 vCPUs (AMD EPYC).", "pydefect, finite-size charge corrections, 12 runs: 2 to 3 s each on 4 vCPUs (AMD EPYC), summing to 31 s.", "Its runs, timed or not, include those on the perfect crystal, and any on an element, but not those behind its hull of competing phases."]}}